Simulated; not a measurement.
{"formula": "CaSn(PO4)2", "space_group": "C2/m", "property": "Seebeck coefficient against doping and temperature", "of": {"carriers": "holes"}, "method": {"name": "Boltzmann equation at a constant relaxation time, on r²SCAN's bands with spin–orbit coupling", "program": "The DFT code and BoltzTraP2 26.3.1", "known_error": "In our only tests with gaps over 1 eV in r²SCAN, on three oxides and TiCoSb, whose gaps reach 2.2 eV, it fell short of all 14 measured coefficients, typically by a third."}, "notes": ["BoltzTraP2 interpolated the bands from 294 k-points that symmetry leaves distinct, and misses further points near the edges by about 1 meV.", "Each mass is that of one parabolic band with as many holes and the same conductivity or Seebeck coefficient.", "While one sign of carrier conducts, the coefficient depends on how the relaxation time changes with energy, and not on its length. The second set of values has scattering in proportion to the density of states, which in doped crystals missed measurements by more, nearly always falling short, and sometimes had the wrong sign.", "The highest power factor is sought among the dopings of 10¹⁷ to 10²¹ per cm³ that give the coefficient the carriers' own sign, and leave the Fermi level within 0.5 eV of the gap.", "Doping only moves the Fermi level in the static crystal's bands, which is crude at 10²¹ per cm³. Phonon drag and polarons are left out, and whether the crystal can be so doped or so heated isn't calculated.", "The remaining notes are on the crystal's structure and ground state.", "The gap in r²SCAN is typically 20 to 30% too narrow, by our tests."], "caution": "Some of these results are doubtful; see the notes after them.", "values": {"net_doping_per_cm3": [1e+18, 1e+19, 1e+20, 1e+21], "seebeck_coefficient_microvolt_per_K": {"300 K": [684, 486, 290, 108], "600 K": [749, 551, 353, 156], "900 K": [780, 581, 383, 184]}, "seebeck_coefficient_with_scattering_by_density_of_states_microvolt_per_K": {"300 K": [632, 435, 244, 87], "600 K": [719, 521, 324, 135], "900 K": [757, 559, 360, 165]}, "seebeck_coefficient_by_axis_microvolt_per_K": {"best conducting": {"300 K": [689, 491, 295, 114], "600 K": [761, 563, 365, 171], "900 K": [795, 596, 398, 200]}, "second": {"300 K": [684, 486, 289, 104], "600 K": [738, 539, 341, 140], "900 K": [759, 561, 362, 159]}, "third": {"300 K": [627, 429, 232, 53], "600 K": [700, 502, 304, 119], "900 K": [781, 583, 387, 214]}}, "conductivity_over_relaxation_time_1e18_per_ohm_m_s": {"300 K": [0.012, 0.12, 1.2, 11], "600 K": [0.01, 0.1, 1.0, 9.2], "900 K": [0.0085, 0.085, 0.84, 7.8]}, "conductivity_over_relaxation_time_by_axis_1e18_per_ohm_m_s": {"best conducting": {"300 K": [0.018, 0.18, 1.8, 17], "600 K": [0.016, 0.16, 1.6, 15], "900 K": [0.014, 0.14, 1.4, 14]}, "second": {"300 K": [0.017, 0.17, 1.6, 15], "600 K": [0.013, 0.13, 1.3, 12], "900 K": [0.01, 0.1, 1.0, 9.1]}, "third": {"300 K": [0.0015, 0.015, 0.14, 0.72], "600 K": [0.00079, 0.0079, 0.076, 0.54], "900 K": [0.00057, 0.0057, 0.056, 0.47]}}, "fermi_level_below_the_valence_band_top_eV": {"300 K": [-0.14, -0.08, -0.02, 0.07], "600 K": [-0.34, -0.22, -0.1, 0.04], "900 K": [-0.55, -0.37, -0.19, 0.0]}, "conductivity_mass_in_electron_masses": {"300 K": [2.4, 2.4, 2.4, 2.6], "600 K": [2.8, 2.8, 2.8, 3.1], "900 K": [3.3, 3.3, 3.4, 3.6]}, "seebeck_mass_in_electron_masses": {"300 K": [4.4, 4.4, 4.4, 3.9], "600 K": [3.6, 3.6, 3.6, 3.2], "900 K": [3.1, 3.1, 3.0, 2.8]}, "highest_power_factor_over_relaxation_time_1e10_W_per_m_K2_s": {"300 K": 14, "600 K": 23, "900 K": 26}, "doping_at_that_power_factor_per_cm3": {"300 K": 5e+20, "600 K": 7e+20, "900 K": 1e+21}, "seebeck_coefficient_at_that_power_factor_microvolt_per_K": {"300 K": 163, "600 K": 182, "900 K": 188}, "gap_of_these_bands_eV": 4.36}, "structure": {"cell": {"a": 7.995, "b": 5.278, "c": 7.177, "beta": 91.45}, "sites": [["Ca", "2a", 0, 0, 0], ["Sn", "2c", 0, 0, 0.5], ["P", "4i", 0.3613, 0, 0.7274], ["O", "4i", 0.247, 0, 0.5527], ["O", "4i", 0.2791, 0, 0.9124], ["O", "8j", 0.0257, 0.2588, 0.2861]], "relaxed_in": "r²SCAN", "starting_structure": "a calculated one, made by putting other elements into a structure from the Materials Project or the Crystallography Open Database and relaxing it with the learned potential PET-OMat"}, "ground_state": {"method": "r²SCAN", "program": "dft", "energy_above_hull_meV_per_atom": 2, "magnetic_order": "none"}, "notes_on_the_results": {"notes": ["The bands have a gap of 4.36 eV, against a gap of 4.36 eV without spin–orbit coupling.", "Within 0.3 eV of their top, the valence bands have maxima at the zone-boundary point k = (1, 0, 0) (one valley) and at the zone-boundary point k = (0, 0, 0.5) (one valley, 0.01 eV lower). Here k is in the reciprocal axes of the conventional cell. Valleys with a barrier of under 15 meV between them count as one.", "The values without an axis are for grains of all orientations side by side. In so low a symmetry the axes are the conductivity's principal ones, which are found anew at each doping and temperature. It can conduct under 5% as well along the third as it does at best, so the coefficient there is of little use."]}, "run_times": {"this_property": ["r²SCAN+SOC single point with band energies, 3 runs (12 atoms, 60 k-points): from 14 s (bands at 49 k-points) to 33 s (bands at 203 k-points) on 16 vCPUs (AMD EPYC), summing to 65 s.", "BoltzTraP2, band interpolation and Boltzmann transport (12 atoms, 7 bands, 294 irreducible k-points): 8 s on 4 vCPUs (AMD EPYC).", "BoltzTraP2, band interpolation and search for valleys (12 atoms, 7 bands, 294 irreducible k-points): 4 s on 4 vCPUs (AMD EPYC).", "Together these used 18 vCPU-minutes."]}}